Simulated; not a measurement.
{"film": "hydrogenated amorphous silicon nitride (SiN:H) with 20% H", "gas": "H₂S", "bond": "Si–N", "reaction": "Si–N + H₂S → Si–SH + H–N", "method": "Plane-wave PAW DFT in VASP 6.6.1, at Γ, in fixed periodic cells with one molecule and no spin. The learned potential PET-MAD, with D3(BJ), proposed paths from each bond's roomiest sides, chose the bonds that DFT repeats, and chose the optimiser's steps. r²SCAN+rVV10 converged every minimum and saddle on its own forces at 400 eV, and relaxed down both sides of each saddle. Vibrations, and the energies that an outcome or a doubt quotes, are also at those settings. The other energies are single points at those structures, at 600 eV and with harder PAW datasets for most non-metals, in r²SCAN+rVV10, r²SCAN, rev-vdW-DF2 and PBE0-D3(BJ), of which the last three may prefer other structures. The top and the products were also tried as a triplet and with opposed spins, in r²SCAN+rVV10.", "cells": "The film is modelled by 5 periodic cells, with no surface, which were chosen from 12 for a low energy and a wide gap. Each was built from chosen groups, with no dangling bond, by Wooten, Winer and Weaire's bond switching on our own rough springs, at a chosen 2.5 g/cm³, so its chemistry is assumed, and a deposited film has more defects. The learned potential PET-MAD-S 1.6 then relaxed each, with or without a brief anneal, and kept whichever of 40 or more local disturbances lowered it, and r²SCAN+rVV10 relaxed it to zero stress. Relaxing them left one twofold N, in the fourth. This record uses 3 of them, with their atoms relaxed again in VASP.", "atoms_in_a_cell": {"Si": 44, "N": 62, "H": 26}, "check_against_measurements": "These reactions missed our check against the literature, which is thin, and covers only H₂O and H₂ at Si–O, Ge–O, Si–Si and Si–N. With zero-point energies, r²SCAN+rVV10's lowest energies of reaction were 0.5 to 1.6 eV under four measured enthalpies, in silica, a sodium silicate and amorphous silicon, with one sign right. That mean error of 1.1 eV, or 530% of their size, misses both our first mark of 35% and the looser 0.3 eV that replaced it. Looking afterwards, we found each measured value between our lowest and typical ones, so these quickly made cells' most strained bonds are probably weaker than those that such measurements see. Only two of three measured orders were right, as H₂ came out harder to free from silicon than from its nitride. Two barriers met their mark of 25% on average, which says little: H₂'s release from silicon was 36% too high, and SiO₂'s typical barrier for H₂O matched a value that a model only extrapolates from the growth of cracks.", "known_errors": "In 14 such reactions of small molecules, all four functionals put the top too low against CCSD(T), by 0.16 to 0.23 eV on average (12 to 18%). So their agreement doesn't bound the error, and a rate may be 10³ to 10⁴ times too high at 25 °C, though tunnelling would raise the true one. Their energies of reaction were 0.03 to 0.05 eV off (4 to 8%). At 26 bonds in films, none of them a sulphide or selenide, our second DFT code agreed in r²SCAN+rVV10 to about 0.01 eV (1 to 2%). So did a 2×2×2 mesh, but for In₂O₃ and silicon's Si–Si, where it was 0.05 to 0.08 eV higher (3 to 13%). The search can miss the molecule's lowest pose near a bond, which leaves a barrier too low. The rest is by the learned potential. In a cell twice as wide, tops moved by 0.05 eV on average (3%) and products by 0.08 eV (13%), mostly down. The choice of random bonds leaves a typical value unsure by about 0.2 eV (11% of a top, and 27% of an energy of reaction), and a lowest value depends on these cells' few most strained bonds. In eight cases of silicon's compounds with no metal, a search with twice the effort moved no lowest or median top or energy of reaction by over 0.07 eV (7% of their mean size).", "definitions": "The molecule H–Y splits across one of the film's bonds M–X, to give M–Y and X–H. Here M is Si, X is N, and Y is the molecule's S. Energies over the free gas include the strain of making room in a cell of fixed volume, which a surface would spare, and which can outweigh the bonds' own energies in a dense film or for a large molecule. The molecule reacts alone, inside the film. A second molecule, a surface, a charge or a radical can lower the barrier greatly. Other reactions, as where H goes to an atom that isn't bonded to M, weren't searched, and may be easier or end lower. These products too may lie lower once they have moved further apart. The top is the path's highest saddle, and the barrier counts from the lowest minimum found before it, which is usually the intact molecule near the bond or bound to M. Its way through the film to that minimum isn't included, and may be the slower step. The potential also proposed other forms of the molecule and of the products near the path's two ends, and the ways between those and the path weren't followed. The energy of reaction is that of the products' lowest form found. Where the film relaxed lower once the gas was taken away, energies count from that. Rates are for one bond, by harmonic transition-state theory, with no tunnelling or back reaction. Only the molecule, M, X and X's own H vibrate, none more softly than 60 cm⁻¹. A prefactor goes with the barrier as given, and so holds the zero-point term. The rate at 1 bar is the rate once there times the chance that a molecule is there, in equilibrium with an ideal gas, and free energies have each gas at 1 bar. The film needn't last at these temperatures.", "search": "The cells have 504 such bonds. The potential searched 24 at random, and 24 more whose tops or products were their cell's lowest in a quicker look at the rest. At the random ones it found products that didn't last at 13, other bonds reacting too or instead at 4, no path at 4 and a saddle at 3. Those counts aren't DFT's.", "summary_eV": {"the lowest top over the free gas": {"r²SCAN+rVV10": 0.15, "r²SCAN": 0.55, "rev-vdW-DF2": 0.2, "PBE0-D3(BJ)": 0.01, "note": "With the gas taken from the path's start, the film relaxes to a form 0.13 eV over its first, so energies over the bare film may be too high by as much, and the barrier off by as much."}, "the barrier at the bond with the lowest top": {"r²SCAN+rVV10": 0.18, "r²SCAN": 0.18, "rev-vdW-DF2": 0.16, "PBE0-D3(BJ)": 0.22, "note": "With the gas taken from the path's start, the film relaxes to a form 0.13 eV over its first, so energies over the bare film may be too high by as much, and the barrier off by as much."}, "the lowest energy of reaction": {"r²SCAN+rVV10": -1.08, "r²SCAN": -0.71, "rev-vdW-DF2": -0.83, "PBE0-D3(BJ)": -1.36, "note": "With the gas taken from the path's start, the film relaxes to a form 0.13 eV over its first, so energies over the bare film may be too high by as much, and the barrier off by as much."}, "a typical top over the free gas": {"r²SCAN+rVV10": 2.79, "r²SCAN": 3.2, "rev-vdW-DF2": 2.71, "PBE0-D3(BJ)": 2.47, "note": "It's over 3 bonds. The potential found a path of this reaction's own at only 3 of 24 random bonds. M and X stay bonded at 1 of them. A doubt at one of them: With the gas taken from the path's start, the film relaxes to a form 0.13 eV over its first, so energies over the bare film may be too high by as much, and the barrier off by as much. A doubt at one of them: The path's stretches weren't all joined by saddles' own descents, so it may have a further hump."}, "a typical barrier": {"r²SCAN+rVV10": 2.09, "r²SCAN": 2.09, "rev-vdW-DF2": 1.97, "PBE0-D3(BJ)": 2.02, "note": "It's over 3 bonds. The potential found a path of this reaction's own at only 3 of 24 random bonds. M and X stay bonded at 1 of them. A doubt at one of them: With the gas taken from the path's start, the film relaxes to a form 0.13 eV over its first, so energies over the bare film may be too high by as much, and the barrier off by as much. A doubt at one of them: The path's stretches weren't all joined by saddles' own descents, so it may have a further hump."}, "a typical energy of reaction": {"r²SCAN+rVV10": 2.1, "r²SCAN": 2.5, "rev-vdW-DF2": 2.09, "PBE0-D3(BJ)": 1.72, "note": "It's over 3 bonds. The potential found a path of this reaction's own at only 3 of 24 random bonds. M and X stay bonded at 1 of them. A doubt at one of them: With the gas taken from the path's start, the film relaxes to a form 0.13 eV over its first, so energies over the bare film may be too high by as much, and the barrier off by as much."}}, "methods_agree_on": {"the sign of the lowest energy of reaction": true, "the sign of a typical energy of reaction": true, "the order of the bonds' tops": true, "the order of their energies of reaction": true}, "bonds": [{"cell": 2, "atoms_M_and_X": [25, 96], "chosen_for": "a low top, low products and being typical", "outcome": "The path has one saddle. The barrier counts from another minimum of the molecule's, which lies 0.10 eV under the path's start.", "over_the_free_gas_and_the_bare_film_eV": {"before the top": {"r²SCAN+rVV10": -0.02, "r²SCAN": 0.37, "rev-vdW-DF2": 0.04, "PBE0-D3(BJ)": -0.21}, "top": {"r²SCAN+rVV10": 0.15, "r²SCAN": 0.55, "rev-vdW-DF2": 0.2, "PBE0-D3(BJ)": 0.01}, "products": {"r²SCAN+rVV10": -1.08, "r²SCAN": -0.71, "rev-vdW-DF2": -0.83, "PBE0-D3(BJ)": -1.36}}, "barrier_eV": {"r²SCAN+rVV10": 0.18, "r²SCAN": 0.18, "rev-vdW-DF2": 0.16, "PBE0-D3(BJ)": 0.22}, "r²SCAN+rVV10": {"zero-point_energies_to_add_eV": {"before the top": 0.08, "top": 0.02, "products": 0.19}, "top's_imaginary_wavenumber_with_the_rest_of_the_film_held_per_cm": 665, "bare_film": {"M's_neighbours_Å": "H 1.49, N 1.69, N 1.79, N 1.79", "X's_neighbours_Å": "H 1.03, Si 1.79, Si 1.79", "angles_at_X_from_M_degrees": [109, 136], "distances_Å": {"M–X": 1.79}, "Bader_charges": {"M": 3.0, "X": -1.95}, "gap_at_Γ_eV": {"r²SCAN+rVV10": 4.42, "PBE0-D3(BJ)": 6.19}}, "before the top": {"distances_Å": {"M–X": 1.79, "M–Y": 3.01, "Y–H": 1.35, "X–H": 3.76}, "Bader_charges": {"M": 2.99, "X": -1.97, "Y": -0.11, "H": 0.03}, "Y's_neighbours_Å": "H 1.35, H 1.36", "gap_at_Γ_eV": {"r²SCAN+rVV10": 4.32, "PBE0-D3(BJ)": 6.03}}, "top": {"distances_Å": {"M–X": 1.87, "M–Y": 3.15, "Y–H": 1.55, "X–H": 1.4}, "Bader_charges": {"M": 2.97, "X": -1.82, "Y": -0.41, "H": 0.32}, "gap_at_Γ_eV": {"r²SCAN+rVV10": 4.21, "PBE0-D3(BJ)": 5.95}}, "products": {"distances_Å": {"M–X": 2.62, "M–Y": 2.15, "Y–H": 2.73, "X–H": 1.02}, "Bader_charges": {"M": 2.91, "X": -1.6, "Y": -0.82, "H": 0.44}, "Y's_neighbours_Å": "H 1.36, Si 2.15", "gap_at_Γ_eV": {"r²SCAN+rVV10": 4.31, "PBE0-D3(BJ)": 6.0}}, "atoms_about_M_at_the_top_Å": "Si(M) 0.00 0.00 0.00; H 1.22 0.11 0.80; N 0.03 -0.53 -1.61; N -0.55 1.69 -0.04; N(X) -0.70 -1.50 0.87; H(H) -1.97 -1.21 0.35; H -0.83 -0.95 -1.98; H -0.26 2.21 0.79; H -0.90 -1.30 1.86; H 2.19 1.75 0.47; Si 1.27 -0.08 -2.68; N 2.46 0.62 -1.58; H -3.02 0.57 0.62; S(Y) -3.11 -0.40 -0.31; Si -0.27 -3.28 0.81; N 1.36 -3.49 0.16; N -1.36 -4.16 -0.23; N -2.89 -3.35 1.64; N -0.49 -4.06 2.41; H -4.23 2.21 0.01; H -4.60 -1.26 1.09; Si -3.09 -3.90 -0.02; H -4.99 -0.19 -1.20", "rates": {"25 °C": {"log10_prefactor_per_s": 13.7, "log10_rate_once_there_per_s": 10.7, "log10_rate_at_1_bar_per_s": 1.8, "its_range_over_the_methods": [-4.9, 4.1], "free_energy_of_reaction_eV": -0.43}, "400 °C": {"log10_prefactor_per_s": 13.1, "log10_rate_once_there_per_s": 11.8, "log10_rate_at_1_bar_per_s": 3.4, "its_range_over_the_methods": [0.4, 4.4], "free_energy_of_reaction_eV": 0.2}, "900 °C": {"log10_prefactor_per_s": 13.0, "log10_rate_once_there_per_s": 12.2, "log10_rate_at_1_bar_per_s": 4.1, "its_range_over_the_methods": [2.4, 4.7], "free_energy_of_reaction_eV": 0.99}}}, "doubts": ["Some of these results are doubtful; see the notes after them."], "notes_on_the_results": {"doubts": ["With the gas taken from the path's start, the film relaxes to a form 0.13 eV over its first, so energies over the bare film may be too high by as much, and the barrier off by as much."]}}, {"cell": 2, "atoms_M_and_X": [25, 104], "chosen_for": "a low top", "outcome": "The path has one saddle. The products' lowest form is 0.07 eV under the path's own end.", "over_the_free_gas_and_the_bare_film_eV": {"before the top": {"r²SCAN+rVV10": 0.02, "r²SCAN": 0.41, "rev-vdW-DF2": 0.07, "PBE0-D3(BJ)": -0.17}, "top": {"r²SCAN+rVV10": 0.44, "r²SCAN": 0.82, "rev-vdW-DF2": 0.52, "PBE0-D3(BJ)": 0.27}, "products": {"r²SCAN+rVV10": -0.45, "r²SCAN": -0.08, "rev-vdW-DF2": -0.2, "PBE0-D3(BJ)": -0.71}}, "barrier_eV": {"r²SCAN+rVV10": 0.42, "r²SCAN": 0.41, "rev-vdW-DF2": 0.45, "PBE0-D3(BJ)": 0.44}, "r²SCAN+rVV10": {"zero-point_energies_to_add_eV": {"before the top": 0.08, "top": 0.01, "products": 0.18}, "top's_imaginary_wavenumber_with_the_rest_of_the_film_held_per_cm": 652, "bare_film": {"M's_neighbours_Å": "H 1.49, N 1.69, N 1.79, N 1.79", "X's_neighbours_Å": "H 1.02, Si 1.76, Si 1.79", "angles_at_X_from_M_degrees": [119, 126], "distances_Å": {"M–X": 1.79}, "Bader_charges": {"M": 3.0, "X": -1.95}, "gap_at_Γ_eV": {"r²SCAN+rVV10": 4.42, "PBE0-D3(BJ)": 6.19}}, "before the top": {"distances_Å": {"M–X": 1.81, "M–Y": 3.07, "Y–H": 1.35, "X–H": 3.09}, "Bader_charges": {"M": 2.99, "X": -1.94, "Y": -0.1, "H": 0.02}, "Y's_neighbours_Å": "H 1.35, H 1.36", "gap_at_Γ_eV": {"r²SCAN+rVV10": 4.34, "PBE0-D3(BJ)": 6.07}}, "top": {"distances_Å": {"M–X": 1.89, "M–Y": 3.14, "Y–H": 1.58, "X–H": 1.34}, "Bader_charges": {"M": 2.98, "X": -1.81, "Y": -0.44, "H": 0.35}, "gap_at_Γ_eV": {"r²SCAN+rVV10": 4.2, "PBE0-D3(BJ)": 5.94}}, "products": {"distances_Å": {"M–X": 2.77, "M–Y": 2.17, "Y–H": 2.42, "X–H": 1.02}, "Bader_charges": {"M": 2.91, "X": -1.65, "Y": -0.67, "H": 0.44}, "Y's_neighbours_Å": "H 1.35, Si 2.17", "gap_at_Γ_eV": {"r²SCAN+rVV10": 4.37, "PBE0-D3(BJ)": 6.06}}, "atoms_about_M_at_the_top_Å": "Si(M) 0.00 0.00 0.00; H 1.27 0.33 0.63; N 0.03 -0.33 -1.66; N -0.55 -1.40 0.90; N(X) -0.81 1.71 -0.04; H(H) -2.00 1.10 -0.21; H -0.79 -0.81 -2.05; H -1.49 -1.31 1.30; H -0.86 2.17 0.88; H 2.20 1.92 0.51; Si 1.30 0.08 -2.70; S(Y) -3.14 0.00 -0.24; Si -0.97 3.01 -1.31; H -3.37 0.37 1.03; N -1.59 2.34 -2.78; H -4.05 2.27 0.10; N -2.15 4.21 -0.99; H -4.60 -1.14 1.05; N -3.83 2.97 0.82; H -4.97 0.16 -1.17", "rates": {"25 °C": {"log10_prefactor_per_s": 13.6, "log10_rate_once_there_per_s": 6.4, "log10_rate_at_1_bar_per_s": -3.0, "its_range_over_the_methods": [-9.5, -0.2], "free_energy_of_reaction_eV": 0.21}, "400 °C": {"log10_prefactor_per_s": 13.0, "log10_rate_once_there_per_s": 9.8, "log10_rate_at_1_bar_per_s": 1.2, "its_range_over_the_methods": [-1.7, 2.5], "free_energy_of_reaction_eV": 0.83}, "900 °C": {"log10_prefactor_per_s": 12.8, "log10_rate_once_there_per_s": 11.0, "log10_rate_at_1_bar_per_s": 2.9, "its_range_over_the_methods": [1.2, 3.6], "free_energy_of_reaction_eV": 1.62}}}, "doubts": ["Some of these results are doubtful; see the notes after them."], "notes_on_the_results": {"doubts": ["With the gas taken from the path's start, the film relaxes to a form 0.13 eV over its first, so energies over the bare film may be too high by as much, and the barrier off by as much."]}}, {"cell": 2, "atoms_M_and_X": [27, 73], "chosen_for": "being typical", "outcome": "The path has 2 saddles. The barrier counts from another minimum of the molecule's, which lies 0.29 eV under the path's start. With the rest of the film held, the reacting atoms have no unstable vibration at the top, so their softest stands in for it, and any rate is rougher.", "over_the_free_gas_and_the_bare_film_eV": {"before the top": {"r²SCAN+rVV10": 1.32, "r²SCAN": 1.75, "rev-vdW-DF2": 1.27, "PBE0-D3(BJ)": 1.03}, "top": {"r²SCAN+rVV10": 2.29, "r²SCAN": 2.71, "rev-vdW-DF2": 2.21, "PBE0-D3(BJ)": 1.95}, "products": {"r²SCAN+rVV10": 2.0, "r²SCAN": 2.42, "rev-vdW-DF2": 1.97, "PBE0-D3(BJ)": 1.64}}, "barrier_eV": {"r²SCAN+rVV10": 0.97, "r²SCAN": 0.97, "rev-vdW-DF2": 0.94, "PBE0-D3(BJ)": 0.92}, "r²SCAN+rVV10": {"zero-point_energies_to_add_eV": {"before the top": 0.15, "top": 0.1, "products": 0.2}, "each_step's_start,_saddle_and_end_over_the_path's_start,_at_the_search's_settings,_eV": [[0.0, 0.69, 0.18], [0.02, 0.52, 0.41]], "bare_film": {"M's_neighbours_Å": "H 1.46, N 1.74, N 1.77, N 1.81", "X's_neighbours_Å": "Si 1.75, Si 1.76, Si 1.77", "angles_at_X_from_M_degrees": [106, 126], "distances_Å": {"M–X": 1.77}, "Bader_charges": {"M": 2.98, "X": -2.31}, "gap_at_Γ_eV": {"r²SCAN+rVV10": 4.42, "PBE0-D3(BJ)": 6.19}}, "before the top": {"distances_Å": {"M–X": 1.78, "M–Y": 3.93, "Y–H": 1.34, "X–H": 2.6}, "Bader_charges": {"M": 2.98, "X": -2.3, "Y": 0.0, "H": -0.01}, "Y's_neighbours_Å": "H 1.34, H 1.34", "gap_at_Γ_eV": {"r²SCAN+rVV10": 3.74, "PBE0-D3(BJ)": 5.37}}, "top": {"distances_Å": {"M–X": 2.06, "M–Y": 3.31, "Y–H": 1.89, "X–H": 1.12}, "Bader_charges": {"M": 2.92, "X": -2.07, "Y": -0.61, "H": 0.44}, "other_bonds_changed": {"made": {"Si–S(Y)": 1}}, "gap_at_Γ_eV": {"r²SCAN+rVV10": 3.55, "PBE0-D3(BJ)": 5.21}}, "products": {"distances_Å": {"M–X": 3.01, "M–Y": 2.4, "Y–H": 3.46, "X–H": 1.03}, "Bader_charges": {"M": 2.88, "X": -2.0, "Y": -0.54, "H": 0.46}, "Y's_neighbours_Å": "H 1.36, Si 2.40", "other_bonds_changed": {"made": {"Si(M)–N": 1}}, "gap_at_Γ_eV": {"r²SCAN+rVV10": 3.54, "PBE0-D3(BJ)": 5.17}}, "atoms_about_M_at_the_top_Å": "Si(M) 0.00 0.00 0.00; H -0.95 -0.14 1.09; N -0.15 1.26 -1.13; N 1.64 -0.60 0.23; N(X) -1.05 -1.45 -1.02; H(H) -1.70 -0.58 -1.29; H 0.70 1.40 -1.69; N 0.97 1.29 1.83; Si 2.26 0.10 1.71; Si 2.67 -0.66 -1.15; Si -0.06 -1.77 -2.49; N 1.57 -1.18 -2.41; H -2.90 0.64 1.10; Si -1.33 2.54 -1.61; S(Y) -2.85 0.90 -1.42; Si -2.48 -2.47 -0.44; H -2.00 3.17 -0.44; H -2.93 0.41 -2.66; N -0.75 -0.97 -3.88; N -3.93 -1.63 -0.82; N -0.13 -3.54 -2.65; N -2.03 2.88 -3.26; N -2.70 -3.94 -1.28; N -5.43 0.57 -0.01; N -5.29 2.14 -2.45", "rates": {"25 °C": {"log10_prefactor_per_s": 13.4, "log10_rate_once_there_per_s": -3.0, "log10_rate_at_1_bar_per_s": -36.1, "its_range_over_the_methods": [-43.2, -30.3], "free_energy_of_reaction_eV": 2.69}, "400 °C": {"log10_prefactor_per_s": 13.2, "log10_rate_once_there_per_s": 5.9, "log10_rate_at_1_bar_per_s": -13.7, "its_range_over_the_methods": [-16.9, -11.2], "free_energy_of_reaction_eV": 3.37}, "900 °C": {"log10_prefactor_per_s": 13.1, "log10_rate_once_there_per_s": 8.9, "log10_rate_at_1_bar_per_s": -6.0, "its_range_over_the_methods": [-7.8, -4.5], "free_energy_of_reaction_eV": 4.23}}}, "doubts": ["Some of these results are doubtful; see the notes after them."], "notes_on_the_results": {"doubts": ["The path's stretches weren't all joined by saddles' own descents, so it may have a further hump."]}}, {"cell": 3, "atoms_M_and_X": [24, 87], "chosen_for": "being typical", "outcome": "The path has one saddle. The barrier counts from another minimum of the molecule's, which lies 4.62 eV under the path's start. M and X stay bonded in the products.", "over_the_free_gas_and_the_bare_film_eV": {"before the top": {"r²SCAN+rVV10": 0.81, "r²SCAN": 1.22, "rev-vdW-DF2": 0.91, "PBE0-D3(BJ)": 0.55}, "top": {"r²SCAN+rVV10": 5.93, "r²SCAN": 6.34, "rev-vdW-DF2": 5.71, "PBE0-D3(BJ)": 5.46}, "products": {"r²SCAN+rVV10": 5.38, "r²SCAN": 5.8, "rev-vdW-DF2": 5.14, "PBE0-D3(BJ)": 4.88}}, "barrier_eV": {"r²SCAN+rVV10": 5.12, "r²SCAN": 5.12, "rev-vdW-DF2": 4.81, "PBE0-D3(BJ)": 4.91}, "r²SCAN+rVV10": {"zero-point_energies_to_add_eV": {"before the top": 0.15, "top": 0.07, "products": 0.21}, "top's_imaginary_wavenumber_with_the_rest_of_the_film_held_per_cm": 1100, "bare_film": {"M's_neighbours_Å": "N 1.73, N 1.75, N 1.75, N 1.76", "X's_neighbours_Å": "Si 1.75, Si 1.78, Si 1.81", "angles_at_X_from_M_degrees": [112, 124], "distances_Å": {"M–X": 1.75}, "Bader_charges": {"M": 3.09, "X": -2.28}, "gap_at_Γ_eV": {"r²SCAN+rVV10": 3.98, "PBE0-D3(BJ)": 5.71}}, "before the top": {"distances_Å": {"M–X": 1.75, "M–Y": 6.69, "Y–H": 1.34, "X–H": 6.87}, "Bader_charges": {"M": 3.09, "X": -2.29, "Y": 0.04, "H": -0.04}, "Y's_neighbours_Å": "H 1.34, H 1.34", "gap_at_Γ_eV": {"r²SCAN+rVV10": 3.98, "PBE0-D3(BJ)": 5.7}}, "top": {"distances_Å": {"M–X": 1.84, "M–Y": 2.69, "Y–H": 1.66, "X–H": 1.32}, "Bader_charges": {"M": 3.07, "X": -2.11, "Y": -0.45, "H": 0.33}, "other_bonds_changed": {"made": {"Si–S(Y)": 1}}, "gap_at_Γ_eV": {"r²SCAN+rVV10": 3.16, "PBE0-D3(BJ)": 4.78}}, "products": {"distances_Å": {"M–X": 1.91, "M–Y": 2.45, "Y–H": 2.58, "X–H": 1.03}, "Bader_charges": {"M": 3.01, "X": -1.97, "Y": -0.62, "H": 0.43}, "Y's_neighbours_Å": "H 1.33, Si 2.37, Si 2.45", "other_bonds_changed": {"made": {"Si–S(Y)": 1}}, "gap_at_Γ_eV": {"r²SCAN+rVV10": 2.86, "PBE0-D3(BJ)": 4.48}}, "atoms_about_M_at_the_top_Å": "Si(M) 0.00 0.00 0.00; N 0.35 -1.65 -0.25; N 1.44 0.81 0.56; N -0.81 0.42 -1.51; N(X) -0.97 0.34 1.52; H(H) -0.55 1.53 1.16; S(Y) -0.34 2.67 -0.03; Si -2.51 0.76 -1.18; Si 2.02 -2.07 -0.01; Si 2.52 1.44 -0.70; H 0.93 2.83 -0.35; Si -0.14 -0.64 2.94; Si 1.74 1.50 2.21; Si -2.68 1.01 1.63; N -2.80 1.90 0.15; N 0.75 0.77 3.48; N -3.55 -0.47 1.90; N -1.56 -1.48 3.53; H -1.32 3.06 -2.45; N 1.49 3.22 2.35; H -1.07 4.17 2.04; Si -3.11 3.68 -0.18; Si -0.61 4.79 0.76; N 1.11 4.88 0.10; N -1.82 4.76 -0.59", "rates": {"25 °C": {"log10_prefactor_per_s": 13.9, "log10_rate_once_there_per_s": -72.7, "log10_rate_at_1_bar_per_s": -97.2, "its_range_over_the_methods": [-104.2, -89.3], "free_energy_of_reaction_eV": 6.09}, "400 °C": {"log10_prefactor_per_s": 13.2, "log10_rate_once_there_per_s": -25.1, "log10_rate_at_1_bar_per_s": -40.9, "its_range_over_the_methods": [-44.0, -37.4], "free_energy_of_reaction_eV": 6.78}, "900 °C": {"log10_prefactor_per_s": 13.0, "log10_rate_once_there_per_s": -9.0, "log10_rate_at_1_bar_per_s": -21.6, "its_range_over_the_methods": [-23.4, -19.6], "free_energy_of_reaction_eV": 7.66}}}}], "run_times": ["r²SCAN+rVV10 relaxation of the film alone, in VASP, 3 runs (132 atoms): 137 to 197 s each on 16 vCPUs (AMD EPYC, Intel Xeon).", "a search for the reaction's paths with the learned potential PET-MAD and D3(BJ), 3 runs (135 atoms): 5,185 to 7,799 s each on 8 vCPUs (Intel Xeon).", "r²SCAN+rVV10 search for the saddle and its two sides, in VASP, with the learned potential PET-MAD choosing the steps, 4 runs (135 atoms): 1,063 to 2,472 s each on 16 vCPUs (AMD EPYC, Intel Xeon).", "r²SCAN+rVV10 relaxation of the products, in VASP, with the learned potential PET-MAD choosing the steps, 4 runs (135 atoms): 194 to 282 s each on 16 vCPUs (AMD EPYC, Intel Xeon).", "single points in r²SCAN+rVV10, then rev-vdW-DF2, then r²SCAN, then PBE0-D3(BJ), in VASP, 15 runs (3 to 135 atoms): 213 to 1,320 s each on 16 vCPUs (AMD EPYC, Intel Xeon).", "r²SCAN+rVV10 vibrations of the reacting atoms, by finite differences, in VASP, 16 runs (132 to 135 atoms): 688 to 2,337 s each on 16 vCPUs (AMD EPYC, Intel Xeon).", "r²SCAN+rVV10 single points with no spin, opposed spins and as a triplet, in VASP, 8 runs (135 atoms): 322 to 896 s each on 16 vCPUs (AMD EPYC, Intel Xeon).", "r²SCAN+rVV10 relaxation of the film once the gas is taken out, in VASP, with the learned potential PET-MAD choosing the steps, 4 runs (132 atoms): 290 to 326 s each on 16 vCPUs (AMD EPYC, Intel Xeon).", "r²SCAN+rVV10 relaxation and vibrations of the free gas, in VASP (3 atoms): 383 s on 16 vCPUs (AMD EPYC)."]}